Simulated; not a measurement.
{"formula": "LiN3·H2O", "space_group": "P6_3/mcm", "property": "infrared spectrum", "method": {"name": "r²SCAN, from the harmonic vibrations at Γ and the Born charges", "program": "dft", "known_error": "In our tests of r²SCAN on 200 measured infrared and Raman lines of 41 crystals, half of the frequencies were within 1.6% and nine in ten within 7%, soft ones worst, but no intensity was compared with a measurement."}, "notes": ["By symmetry, the optical modes are 6A1g + 7E1g + 13E2g, seen in Raman spectra alone; 5A2u + 13E1u, seen in infrared spectra alone; and 2A1u + 7A2g + 3B1g + 8B1u + 4B2g + 6B2u + 8E2u, seen in neither.", "Only a few kinds of bond are examined in naming a mode's motion, so it may also stretch others.", "The lines are at their harmonic, transverse frequencies, and a negative one is imaginary. Stability away from Γ wasn't calculated. Intensities are areas, averaged over directions and for a mole of the formula as it's written. A relative one has the largest as 100, and is null where symmetry forbids the line. Brackets give the direction of the field that is absorbed. Only the main shares of the kinetic energy are given.", "Harmonic stretches of bonds to H lie several per cent above the real ones.", "The remaining notes are on the crystal's structure and ground state.", "r²SCAN makes azides too stable beside N₂. So an azide can seem stable though the real one would release energy by giving off N₂.", "The gap in r²SCAN is typically 20 to 30% too narrow, by our tests."], "caution": "Some of these results are doubtful; see the notes after them.", "structure": {"cell": {"a": 9.173, "c": 5.496}, "sites": [["Li", "2b", 0, 0, 0], ["Li", "4d", "1/3", "2/3", 0], ["O", "6g", 0.1782, 0, 0.25], ["N", "6g", 0.5952, 0, 0.25], ["N", "12j", 0.1475, 0.671, 0.25], ["H", "12j", 0.0987, 0.2908, 0.25]], "relaxed_in": "r²SCAN", "starting_structure": "a measured one from the Crystallography Open Database"}, "values": {"infrared_active_lines": 18, "strongest_line_cm-1": null, "as_calculated_for_the_unstable_structure": {"strongest_line_cm-1": 3543, "its_intensity_km_per_mol": 1609, "total_intensity_km_per_mol": 5019, "highest_polar_longitudinal_frequency_cm-1": 3575, "lines": [{"frequency_cm-1": -47, "symmetry": "A2g", "relative_intensity": null, "raman_active": false, "kinetic_energy": "N 86%", "motion": "turns N₃ groups"}, {"frequency_cm-1": -10, "symmetry": "B1g", "relative_intensity": null, "raman_active": false, "kinetic_energy": "N 90%", "motion": "turns N₃ groups"}, {"frequency_cm-1": 51, "symmetry": "A2u (∥ c)", "relative_intensity": 0, "raman_active": false, "kinetic_energy": "O 58%, N 27%", "motion": "shifts H₂O groups"}, {"frequency_cm-1": 110, "symmetry": "B2u", "relative_intensity": null, "raman_active": false, "kinetic_energy": "N 86%"}, {"frequency_cm-1": 114, "symmetry": "E2u", "relative_intensity": null, "raman_active": false, "kinetic_energy": "N 99%", "motion": "shifts N₃ groups"}, {"frequency_cm-1": 115, "symmetry": "E2g", "relative_intensity": null, "raman_active": true, "kinetic_energy": "N 89%", "motion": "shifts N₃ groups"}, {"frequency_cm-1": 115, "symmetry": "E1g", "relative_intensity": null, "raman_active": true, "kinetic_energy": "N 62%, O 34%"}, {"frequency_cm-1": 131, "symmetry": "E1g", "relative_intensity": null, "raman_active": true, "kinetic_energy": "O 58%, N 39%", "motion": "shifts H₂O groups"}, {"frequency_cm-1": 133, "symmetry": "E1u (⊥ c)", "relative_intensity": 1, "raman_active": false, "kinetic_energy": "O 48%, N 35%"}, {"frequency_cm-1": 147, "symmetry": "E2g", "relative_intensity": null, "raman_active": true, "kinetic_energy": "N 55%, O 37%"}, {"frequency_cm-1": 156, "symmetry": "B1u", "relative_intensity": null, "raman_active": false, "kinetic_energy": "N 96%", "motion": "shifts N₃ groups"}, {"frequency_cm-1": 169, "symmetry": "E2u", "relative_intensity": null, "raman_active": false, "kinetic_energy": "O 86%", "motion": "shifts H₂O groups"}, {"frequency_cm-1": 176, "symmetry": "E1g", "relative_intensity": null, "raman_active": true, "kinetic_energy": "N 97%", "motion": "shifts N₃ groups"}, {"frequency_cm-1": 177, "symmetry": "E2g", "relative_intensity": null, "raman_active": true, "kinetic_energy": "N 83%", "motion": "shifts N₃ groups"}, {"frequency_cm-1": 177, "symmetry": "E1u (⊥ c)", "relative_intensity": 0, "raman_active": false, "kinetic_energy": "N 87%", "motion": "shifts N₃ groups"}, {"frequency_cm-1": 183, "symmetry": "A2g", "relative_intensity": null, "raman_active": false, "kinetic_energy": "O 73%, N 19%", "motion": "shifts H₂O groups"}, {"frequency_cm-1": 192, "symmetry": "A1g", "relative_intensity": null, "raman_active": true, "kinetic_energy": "N 93%", "motion": "shifts N₃ groups"}, {"frequency_cm-1": 195, "symmetry": "E2u", "relative_intensity": null, "raman_active": false, "kinetic_energy": "N 91%", "motion": "turns N₃ groups"}, {"frequency_cm-1": 203, "symmetry": "B2g", "relative_intensity": null, "raman_active": false, "kinetic_energy": "N 78%, O 19%", "motion": "shifts N₃ groups"}, {"frequency_cm-1": 205, "symmetry": "E1u (⊥ c)", "relative_intensity": 0, "raman_active": false, "kinetic_energy": "N 86%", "motion": "turns N₃ groups"}, {"frequency_cm-1": 210, "symmetry": "B2g", "relative_intensity": null, "raman_active": false, "kinetic_energy": "O 74%, N 22%", "motion": "shifts H₂O groups"}, {"frequency_cm-1": 215, "symmetry": "B2u", "relative_intensity": null, "raman_active": false, "kinetic_energy": "O 68%, N 23%", "motion": "shifts H₂O groups"}, {"frequency_cm-1": 219, "symmetry": "E2g", "relative_intensity": null, "raman_active": true, "kinetic_energy": "O 46%, N 44%"}, {"frequency_cm-1": 226, "symmetry": "A2g", "relative_intensity": null, "raman_active": false, "kinetic_energy": "N 93%"}, {"frequency_cm-1": 244, "symmetry": "A2u (∥ c)", "relative_intensity": 8, "raman_active": false, "kinetic_energy": "Li 90%"}, {"frequency_cm-1": 245, "symmetry": "B1g", "relative_intensity": null, "raman_active": false, "kinetic_energy": "Li 90%"}, {"frequency_cm-1": 245, "symmetry": "A1u", "relative_intensity": null, "raman_active": false, "kinetic_energy": "N 99%", "motion": "turns N₃ groups"}, {"frequency_cm-1": 248, "symmetry": "E2u", "relative_intensity": null, "raman_active": false, "kinetic_energy": "Li 96%"}, {"frequency_cm-1": 248, "symmetry": "B2u", "relative_intensity": null, "raman_active": false, "kinetic_energy": "N 89%"}, {"frequency_cm-1": 253, "symmetry": "E1g", "relative_intensity": null, "raman_active": true, "kinetic_energy": "Li 99%"}, {"frequency_cm-1": 257, "symmetry": "E1u (⊥ c)", "relative_intensity": 9, "raman_active": false, "kinetic_energy": "O 70%, N 16%", "motion": "shifts H₂O groups"}, {"frequency_cm-1": 257, "symmetry": "B1u", "relative_intensity": null, "raman_active": false, "kinetic_energy": "O 86%", "motion": "shifts H₂O groups"}, {"frequency_cm-1": 260, "symmetry": "E2u", "relative_intensity": null, "raman_active": false, "kinetic_energy": "Li 95%"}, {"frequency_cm-1": 265, "symmetry": "A2u (∥ c)", "relative_intensity": 4, "raman_active": false, "kinetic_energy": "Li 88%"}, {"frequency_cm-1": 267, "symmetry": "E2g", "relative_intensity": null, "raman_active": true, "kinetic_energy": "O 65%, N 22%", "motion": "shifts H₂O groups"}, {"frequency_cm-1": 281, "symmetry": "A1g", "relative_intensity": null, "raman_active": true, "kinetic_energy": "O 84%", "motion": "shifts H₂O groups"}, {"frequency_cm-1": 290, "symmetry": "E1u (⊥ c)", "relative_intensity": 36, "raman_active": false, "kinetic_energy": "Li 88%"}, {"frequency_cm-1": 350, "symmetry": "E2g", "relative_intensity": null, "raman_active": true, "kinetic_energy": "Li 88%"}, {"frequency_cm-1": 372, "symmetry": "E1u (⊥ c)", "relative_intensity": 0, "raman_active": false, "kinetic_energy": "Li 68%"}, {"frequency_cm-1": 391, "symmetry": "A2g", "relative_intensity": null, "raman_active": false, "kinetic_energy": "Li 100%"}, {"frequency_cm-1": 438, "symmetry": "B1u", "relative_intensity": null, "raman_active": false, "kinetic_energy": "Li 99%"}, {"frequency_cm-1": 458, "symmetry": "B1u", "relative_intensity": null, "raman_active": false, "kinetic_energy": "Li 99%"}, {"frequency_cm-1": 530, "symmetry": "A2u (∥ c)", "relative_intensity": 23, "raman_active": false, "kinetic_energy": "H 93%", "motion": "turns H₂O groups"}, {"frequency_cm-1": 530, "symmetry": "E1g", "relative_intensity": null, "raman_active": true, "kinetic_energy": "H 94%", "motion": "turns H₂O groups"}, {"frequency_cm-1": 545, "symmetry": "E2u", "relative_intensity": null, "raman_active": false, "kinetic_energy": "H 97%", "motion": "turns H₂O groups"}, {"frequency_cm-1": 546, "symmetry": "B1g", "relative_intensity": null, "raman_active": false, "kinetic_energy": "H 100%", "motion": "turns H₂O groups"}, {"frequency_cm-1": 585, "symmetry": "A2g", "relative_intensity": null, "raman_active": false, "kinetic_energy": "H 94%", "motion": "turns H₂O groups"}, {"frequency_cm-1": 593, "symmetry": "B2u", "relative_intensity": null, "raman_active": false, "kinetic_energy": "H 93%", "motion": "turns H₂O groups"}, {"frequency_cm-1": 634, "symmetry": "E2g", "relative_intensity": null, "raman_active": true, "kinetic_energy": "H 52%, N 44%", "motion": "turns H₂O groups"}, {"frequency_cm-1": 640, "symmetry": "E1u (⊥ c)", "relative_intensity": 11, "raman_active": false, "kinetic_energy": "N 67%, H 28%", "motion": "bends N₃ groups"}, {"frequency_cm-1": 650, "symmetry": "E2u", "relative_intensity": null, "raman_active": false, "kinetic_energy": "N 94%", "motion": "bends N₃ groups"}, {"frequency_cm-1": 652, "symmetry": "B2g", "relative_intensity": null, "raman_active": false, "kinetic_energy": "N 72%, H 26%", "motion": "bends N₃ groups"}, {"frequency_cm-1": 653, "symmetry": "A2u (∥ c)", "relative_intensity": 0, "raman_active": false, "kinetic_energy": "N 100%", "motion": "bends N₃ groups"}, {"frequency_cm-1": 661, "symmetry": "E1g", "relative_intensity": null, "raman_active": true, "kinetic_energy": "N 95%", "motion": "bends N₃ groups"}, {"frequency_cm-1": 665, "symmetry": "B1u", "relative_intensity": null, "raman_active": false, "kinetic_energy": "N 99%", "motion": "bends N₃ groups"}, {"frequency_cm-1": 670, "symmetry": "A1g", "relative_intensity": null, "raman_active": true, "kinetic_energy": "N 100%", "motion": "bends N₃ groups"}, {"frequency_cm-1": 689, "symmetry": "A1u", "relative_intensity": null, "raman_active": false, "kinetic_energy": "H 99%", "motion": "turns H₂O groups"}, {"frequency_cm-1": 695, "symmetry": "E2g", "relative_intensity": null, "raman_active": true, "kinetic_energy": "N 56%, H 41%", "motion": "bends N₃ groups"}, {"frequency_cm-1": 698, "symmetry": "B2g", "relative_intensity": null, "raman_active": false, "kinetic_energy": "H 67%, N 28%", "motion": "turns H₂O groups"}, {"frequency_cm-1": 709, "symmetry": "E1g", "relative_intensity": null, "raman_active": true, "kinetic_energy": "H 93%", "motion": "turns H₂O groups"}, {"frequency_cm-1": 715, "symmetry": "E2u", "relative_intensity": null, "raman_active": false, "kinetic_energy": "H 86%", "motion": "turns H₂O groups"}, {"frequency_cm-1": 718, "symmetry": "E1u (⊥ c)", "relative_intensity": 8, "raman_active": false, "kinetic_energy": "H 58%, N 33%", "motion": "turns H₂O groups"}, {"frequency_cm-1": 1397, "symmetry": "E1u (⊥ c)", "relative_intensity": 0, "raman_active": false, "kinetic_energy": "N 100%", "motion": "stretches N–N symmetrically"}, {"frequency_cm-1": 1399, "symmetry": "E2g", "relative_intensity": null, "raman_active": true, "kinetic_energy": "N 100%", "motion": "stretches N–N symmetrically"}, {"frequency_cm-1": 1401, "symmetry": "B1u", "relative_intensity": null, "raman_active": false, "kinetic_energy": "N 100%", "motion": "stretches N–N symmetrically"}, {"frequency_cm-1": 1402, "symmetry": "A1g", "relative_intensity": null, "raman_active": true, "kinetic_energy": "N 100%", "motion": "stretches N–N symmetrically"}, {"frequency_cm-1": 1642, "symmetry": "E1u (⊥ c)", "relative_intensity": 12, "raman_active": false, "kinetic_energy": "H 93%", "motion": "bends H₂O groups"}, {"frequency_cm-1": 1656, "symmetry": "A1g", "relative_intensity": null, "raman_active": true, "kinetic_energy": "H 94%", "motion": "bends H₂O groups"}, {"frequency_cm-1": 1661, "symmetry": "E2g", "relative_intensity": null, "raman_active": true, "kinetic_energy": "H 93%", "motion": "bends H₂O groups"}, {"frequency_cm-1": 1671, "symmetry": "B1u", "relative_intensity": null, "raman_active": false, "kinetic_energy": "H 94%", "motion": "bends H₂O groups"}, {"frequency_cm-1": 2109, "symmetry": "A2g", "relative_intensity": null, "raman_active": false, "kinetic_energy": "N 100%", "motion": "stretches N–N antisymmetrically"}, {"frequency_cm-1": 2135, "symmetry": "E2g", "relative_intensity": null, "raman_active": true, "kinetic_energy": "N 99%", "motion": "stretches N–N antisymmetrically"}, {"frequency_cm-1": 2174, "symmetry": "E1u (⊥ c)", "relative_intensity": 99, "raman_active": false, "kinetic_energy": "N 99%", "motion": "stretches N–N antisymmetrically"}, {"frequency_cm-1": 2239, "symmetry": "B2u", "relative_intensity": null, "raman_active": false, "kinetic_energy": "N 100%", "motion": "stretches N–N antisymmetrically"}, {"frequency_cm-1": 3474, "symmetry": "E2g", "relative_intensity": null, "raman_active": true, "kinetic_energy": "H 96%", "motion": "stretches O–H symmetrically"}, {"frequency_cm-1": 3484, "symmetry": "E1u (⊥ c)", "relative_intensity": 0, "raman_active": false, "kinetic_energy": "H 96%", "motion": "stretches O–H symmetrically"}, {"frequency_cm-1": 3493, "symmetry": "B1u", "relative_intensity": null, "raman_active": false, "kinetic_energy": "H 96%", "motion": "stretches O–H symmetrically"}, {"frequency_cm-1": 3519, "symmetry": "A2g", "relative_intensity": null, "raman_active": false, "kinetic_energy": "H 92%", "motion": "stretches O–H antisymmetrically"}, {"frequency_cm-1": 3521, "symmetry": "B2u", "relative_intensity": null, "raman_active": false, "kinetic_energy": "H 92%", "motion": "stretches O–H antisymmetrically"}, {"frequency_cm-1": 3532, "symmetry": "A1g", "relative_intensity": null, "raman_active": true, "kinetic_energy": "H 96%", "motion": "stretches O–H symmetrically"}, {"frequency_cm-1": 3543, "symmetry": "E1u (⊥ c)", "relative_intensity": 100, "raman_active": false, "kinetic_energy": "H 92%", "motion": "stretches O–H antisymmetrically"}, {"frequency_cm-1": 3549, "symmetry": "E2g", "relative_intensity": null, "raman_active": true, "kinetic_energy": "H 92%", "motion": "stretches O–H antisymmetrically"}]}}, "ground_state": {"method": "r²SCAN", "program": "dft", "energy_above_hull_meV_per_atom": 230, "magnetic_order": "none"}, "notes_on_the_results": {"notes": ["The second strongest line, at 2174 cm⁻¹, is 99% as strong as the strongest, so a small error could make them change places. No line or strength counts as a value, since the structure is unstable.", "The Born charges, as means over directions and each element's atoms, are 1.27 for Li, −0.94 for O, −0.46 for N and 0.53 for H. A line's dipole needn't follow from the mean Born charges, since their principal values run from 0.87 to 1.60 for Li, from −1.31 to −0.60 for O, from −2.58 to 3.52 for N and from 0.24 to 0.94 for H.", "An imaginary frequency means that in r²SCAN the crystal would distort along that vibration. Moving the atoms along the vibration at 47i cm⁻¹ would lower the space group to P6_3/m."]}, "run_times": {"this_property": ["r²SCAN DFPT Γ-point phonons, permittivity and Born charges with their ground state (42 atoms, 45 k-points, further k-points of its own for the field's response): 1.8 min on 16 vCPUs (Intel Xeon)."]}}